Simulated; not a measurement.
{"formula": "Hf2Te3", "space_group": "R-3", "property": "electric field gradients and quadrupole couplings", "method": {"name": "r²SCAN+rVV10", "program": "dft", "known_error": "In our tests on 74 crystals, 83 quadrupole couplings of various elements lay typically 10% from the measured ones, and within 25% four times in five, though small ones can be far off."}, "notes": ["The gradients are for atoms at rest. Vzz is the tensor's principal value of largest size. A coupling is the size of eQVzz/h, for the isotope's tabulated quadrupole moment Q (Stone, IAEA, INDC(NDS)-0833, 2021). A site's number counts its element's sites in the structure's order.", "Spin–orbit coupling is left out, which can move the gradients at and beside Hf and Te. In our tests it moved some heavy elements' by next to nothing, and Bi's in Bi₂Se₃ by over half."], "caution": "Some of these results are doubtful; see the notes after them.", "structure": {"cell": {"a": 6.965, "c": 19.687}, "sites": [["Hf", "3a", 0, 0, 0], ["Hf", "3b", 0, 0, 0.5], ["Hf", "6c", 0, 0, 0.1605], ["Te", "18f", 0.0022, 0.3486, 0.9213]], "relaxed_in": "r²SCAN+rVV10", "starting_structure": "a calculated one from the Materials Project"}, "values": {"sites": {"Hf1": {"Vzz_1e21_V_per_m2": -23.9, "asymmetry": 0.0, "Vzz_axis": "along c (towards a neighbouring Hf)", "isotope": "177Hf", "quadrupole_coupling_size_MHz": 1945, "highest_NQR_line_MHz": 417}, "Hf2": {"Vzz_1e21_V_per_m2": -11.3, "asymmetry": 0.0, "Vzz_axis": "along c", "isotope": "177Hf", "quadrupole_coupling_size_MHz": 918, "highest_NQR_line_MHz": 197}, "Hf3": {"Vzz_1e21_V_per_m2": -19.8, "asymmetry": 0.0, "Vzz_axis": "along c (towards a neighbouring Hf)", "isotope": "177Hf", "quadrupole_coupling_size_MHz": 1614, "highest_NQR_line_MHz": 346}, "Te": {"Vzz_1e21_V_per_m2": -3.46, "asymmetry": 0.98}}}, "ground_state": {"method": "r²SCAN+rVV10", "program": "dft", "energy_above_hull_meV_per_atom": 11, "magnetic_order": "none"}, "notes_on_the_results": {"notes": ["At Te, a coarser mesh of k-points may change the gradient by up to a quarter, or by 0.04 × 10²¹ V/m² where it is small.", "Where the asymmetry is near 1, Vzz's sign and axis say little."]}, "run_times": {"this_property": ["r²SCAN+rVV10 single point with electric field gradients, 2 runs (10 atoms): 27 s (9×9×9 k-mesh) and 45 s (12×12×12 k-mesh) on 16 vCPUs (AMD EPYC)."]}}